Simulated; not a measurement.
{"what": "The passage of one Mn atom through monolayer 1H-WS₂ with no defect.", "series": ["Metals through monolayer 1H-WS₂ with no defect (the metal changes)", "Mn through openings in monolayer 1H-WS₂ (the opening changes)", "Mn through sheets with no defect (the sheet changes)"], "method": "Plane-wave PAW DFT in our DFT code, with a smooth cutoff about 480 eV, Gaussian smearing of 0.01 eV, a dipole correction and a search for lower electronic states at each minimum and top. Structures, and every value that names no other method, are from r²SCAN+rVV10 on Γ alone, at its own lattice constant. The values of HSE06+rVV10, rev-vdW-DF2, RPBE are single points at those structures, and not their own minima or saddles. HSE06's rVV10 has our DFT code's own fitted damping. RPBE has no dispersion. VASP 6.6.1 repeated r²SCAN+rVV10's single points with its own PAW datasets, at 600 eV. Each value under energies includes the change that r²SCAN+rVV10 gave on a Γ-centred 3×3 k-mesh. The periodic cell is neutral, with one guest, and the sheet free-standing, with no substrate, metal film or field. Energies are static, with no zero-point or thermal terms, and with collinear spin and no spin–orbit coupling.", "search": "The learned potential PET-MAD-S 1.6 proposed the structures: it dropped the atom on up to ten spots of each face (or of one, where they're alike) and put it at 16 random places in the sheet, all within 2.4 Å of the cell's middle, and relaxed 13 ways through, of which 1 had its minima relaxed in DFT. The minima and tops given here were then relaxed in r²SCAN+rVV10, with every atom free and the cell fixed, the tops by a climbing elastic band. The atom was also dropped on any of the usual sites that those lacked in r²SCAN+rVV10 itself. The path is the lowest over all those hops, which may be joined through copies by symmetry. Hops that looked far lower than the highest weren't climbed. No path was tried on which the atom stays behind in place of one of the sheet's, so a lower route may exist. The landings and the path were chosen on the coarser k-mesh. In choosing the deepest minimum, one more within 0.15 eV of the lowest was also compared on the finer one.", "lab_check": "The barriers are unchecked, as we found no measured one for a metal's passage through a known opening. Against related measurements, mostly on supported sheets or bulk crystals, r²SCAN+rVV10 missed two of our marks. Taking a top under the free atom's energy plus 0.3 eV as passable, it gave 4 of 5 reported outcomes (3 of them inferred with DFT's help), but not the only one that was blocked, Au at bilayer silica. For K on graphene it gave a binding 46% (0.46 eV) stronger, and a height just over 7% lower, than those on graphite, against marks of 25% and 7%. It met our marks on 6 bond lengths in graphene's holes (1.2% off on average; 4 are EXAFS fits of N-doped carbon powders) and on adatoms' sites and magnetism (5 of 6 right, but not Co's site).", "known_errors": "The search can miss a lower path or minimum. A second one, with other random starts and twice the effort, moved 5 of 58 random cases' barriers by over 0.1 eV: one down by 0.4 eV (53%), and four up by 8 to 14%. Another learned potential led DFT to a barrier over 0.1 eV lower in 2 of 27 (by 4 to 5%), and to such a deeper minimum in 1 of 28 (by 7% of its binding). Cells about twice as large moved 10 barriers by 0.05 eV on average (1.5% of their mean, but 45% of the smallest), and their binding energies by up to 7%, though the cases that depend most on the k-mesh weren't among them. In 4 cases VASP, on the same structures, differed by up to 0.02 eV in the barrier (at most 8%) and up to 0.13 eV in the binding energy (29% of that one).", "definitions": "A minimum counts if the guest has pulled none of the sheet's atoms from its place, or else only where no other was found. A landing is the lowest such one that an atom dropped from that side relaxed into, which can lie within the sheet, or at which the proposed paths stopped at over 2.1 Å from the middle on that side, if the way from there has the same top. A barrier is the path's top over that landing, so it leaves out the energy to get away again afterwards. The binding energy is the free atom's and the empty sheet's, less that of the deepest minimum that counts, which needn't lie on the path. A height is over the sheet's middle plane, as that lies about the atom. The solid metal is Mn started in its antiferromagnetic γ form, which in r²SCAN+rVV10 slides to bcc.", "empty_sheet": {"cell": "W27S54", "unstrained_lattice_constant_A": 3.17, "faces_are_alike": true, "widest_straight_channel_radius_to_the_nuclei_A": 1.83, "cell_moment_muB": {"r²SCAN+rVV10": 0.0, "HSE06+rVV10": 0.0, "rev-vdW-DF2": 0.0, "RPBE": 0.0, "r²SCAN+rVV10 in VASP": 0.0}, "highest_filled_and_lowest_empty_level_from_the_upper_vacuum_eV": {"r²SCAN+rVV10": [-5.95, -3.98], "HSE06+rVV10": [-6.19, -3.83]}}, "free_atom_moment_muB": {"r²SCAN+rVV10": 5.0, "HSE06+rVV10": 5.0, "rev-vdW-DF2": 5.0, "RPBE": 5.0, "r²SCAN+rVV10 in VASP": 5.0}, "outcome": "In r²SCAN+rVV10 the cell's moment is 5 μB at the upper landing and 3 at the top, so the barrier assumes that the spin changes freely on the way.", "energies": {"barrier_from_above_eV": {"r²SCAN+rVV10": 2.71, "HSE06+rVV10": 3.36, "rev-vdW-DF2": 1.93, "RPBE": 2.49}, "binding_energy_eV": {"r²SCAN+rVV10": 0.63, "HSE06+rVV10": 0.33, "rev-vdW-DF2": 0.44, "RPBE": -0.05}, "top_over_the_free_atom_eV": {"r²SCAN+rVV10": 2.08, "HSE06+rVV10": 3.03, "rev-vdW-DF2": 1.49, "RPBE": 2.54, "r²SCAN+rVV10 in VASP": 2.1}, "deepest_minimum_over_the_solid_metal_eV": {"r²SCAN+rVV10": 2.83}, "top_over_the_solid_metal_eV": {"r²SCAN+rVV10": 5.53}}, "agreement": {"barrier_from_above": "The 4 functionals span 1.43 eV (53% of r²SCAN+rVV10's value), and agree on the sign.", "binding_energy": "The 4 functionals span 0.68 eV (108% of r²SCAN+rVV10's value), and differ in sign.", "top_over_the_free_atom": "The 4 functionals span 1.54 eV (74% of r²SCAN+rVV10's value), and agree on the sign."}, "rates": {"about": "log₁₀ of the passages a second of an atom at the upper landing, by Arrhenius's law with an assumed, and not calculated, attempt frequency of 10¹³ per second. It leaves out getting away on the far side, and the atom's leaving by easier ways.", "at_100_C": {"r²SCAN+rVV10": -23.6, "HSE06+rVV10": -32.4, "rev-vdW-DF2": -13.1, "RPBE": -20.6, "spread_in_decades": 19.3}, "at_400_C": {"r²SCAN+rVV10": -7.3, "HSE06+rVV10": -12.2, "rev-vdW-DF2": -1.4, "RPBE": -5.6, "spread_in_decades": 10.7}}, "landing_from_above": {"height_A": 3.24, "nearest_neighbours_A": {"S": [2.52, 2.53, 2.53], "W": [3.22]}, "guest_hirshfeld_moment_muB": 5.33, "guest_bader_charge_e": 0.74, "largest_move_of_a_sheet_atom_A": 0.06, "cell_moment_muB": {"r²SCAN+rVV10": 5.0, "HSE06+rVV10": 5.0, "rev-vdW-DF2": 5.0, "RPBE": 5.0}, "highest_filled_and_lowest_empty_level_from_the_upper_vacuum_eV": {"r²SCAN+rVV10": [-3.95, -3.83], "HSE06+rVV10": [-4.03, -3.69]}}, "top_of_the_path": {"height_A": -0.0, "nearest_neighbours_A": {"W": [2.25, 2.25, 2.25], "S": [2.38, 2.38, 2.38, 2.38, 2.38, 2.38]}, "guest_hirshfeld_moment_muB": 2.17, "guest_bader_charge_e": 0.67, "largest_move_of_a_sheet_atom_A": 0.42, "cell_moment_muB": {"r²SCAN+rVV10": 3.0, "HSE06+rVV10": 3.0, "rev-vdW-DF2": 3.0, "RPBE": 3.0, "r²SCAN+rVV10 in VASP": 3.0}, "highest_filled_and_lowest_empty_level_from_the_upper_vacuum_eV": {"r²SCAN+rVV10": [-4.87, -4.15], "HSE06+rVV10": [-5.16, -4.04]}, "energy_of_bending_the_sheet_alone_eV": 4.28}, "path": {"about": "From above to below, in r²SCAN+rVV10, without the finer mesh. Energies count from the landing from above, and the images' include the smearing's entropy.", "steps": [{"minimum_eV": 0.0, "height_A": 3.24, "nearest_neighbours_A": {"S": [2.52, 2.53, 2.53], "W": [3.22]}}, {"hop": "climbed", "top_eV": 1.15, "images_height_A": [3.24, 2.76, 3.3, 3.61, 3.59, 3.03, 2.4, 1.84, 1.76], "images_eV": [0.0, 0.34, 0.01, 0.19, 0.16, 0.31, 0.57, 1.15, 1.14], "images_cell_moment_muB": [5.0, 3.0, 5.0, 5.0, 5.0, 5.0, 3.0, 3.0, 3.0], "its_dips_relaxed": [{"minimum_eV": 0.0, "height_A": 3.24, "nearest_neighbours_A": {"S": [2.53, 2.53, 2.53], "W": [3.23]}}, {"minimum_eV": 0.15, "height_A": 3.57, "nearest_neighbours_A": {"S": [2.69, 2.69, 2.69]}}]}, {"minimum_eV": 1.14, "height_A": 1.76, "nearest_neighbours_A": {"S": [2.12, 2.12, 2.12], "W": [2.58, 2.58, 2.58]}}, {"hop": "climbed", "top_eV": 2.76, "images_height_A": [1.76, 0.89, -0.0, -0.69, -1.62, -1.85, -2.03, -2.46, -3.24], "images_eV": [1.14, 2.31, 2.76, 2.57, 1.21, 1.13, 1.15, 0.52, 0.0], "images_cell_moment_muB": [3.0, 3.0, 3.0, 3.0, 3.0, 3.0, 3.0, 3.0, 5.0]}, {"minimum_eV": 0.0, "height_A": -3.24, "nearest_neighbours_A": {"S": [2.52, 2.53, 2.53], "W": [3.22]}}]}, "structures": {"about": "Cartesian positions in Å, from r²SCAN+rVV10, of the guest and of 24 of the sheet's atoms about its way.", "cell": [[14.265, 8.236, 0.0], [-14.265, 8.236, 0.0], [0.0, 0.0, 17.0]], "empty": ["S -3.17 3.66 1.56", "S -3.17 3.66 -1.56", "W 0.00 1.83 0.00", "S 1.59 0.92 1.56", "S 1.59 0.92 -1.56", "W -1.58 4.58 0.00", "S 0.00 3.66 1.56", "S 0.00 3.66 -1.56", "W -3.17 -3.66 0.00", "S -1.58 -4.58 1.56", "S -1.59 -4.58 -1.56", "W 0.00 -3.66 0.00", "W -1.58 -0.92 0.00", "S 0.00 -1.83 1.56", "S 0.00 -1.83 -1.56", "W 1.59 -0.92 0.00", "W -4.76 -0.92 0.00", "S -3.17 -1.83 1.56", "S -3.17 -1.83 -1.56", "S -4.76 0.92 1.56", "S -4.76 0.92 -1.56", "W -3.17 1.83 0.00", "S -1.58 0.92 1.56", "S -1.58 0.92 -1.56"], "landing_from_above": ["Mn -1.59 -0.91 3.28", "S -3.18 3.67 1.56", "S -3.17 3.65 -1.56", "W 0.03 1.83 0.01", "S 1.61 0.93 1.58", "S 1.59 0.92 -1.56", "W -1.59 4.57 0.00", "S 0.01 3.67 1.56", "S 0.00 3.65 -1.56", "W -3.15 -3.69 0.01", "S -1.58 -4.61 1.58", "S -1.58 -4.58 -1.56", "W -0.02 -3.69 0.01", "W -1.58 -0.91 0.05", "S 0.05 -1.86 1.59", "S -0.01 -1.82 -1.52", "W 1.60 -0.89 0.01", "W -4.77 -0.89 0.01", "S -3.22 -1.85 1.59", "S -3.16 -1.82 -1.52", "S -4.78 0.93 1.58", "S -4.76 0.92 -1.56", "W -3.20 1.83 0.01", "S -1.59 0.97 1.59", "S -1.59 0.90 -1.52"], "top_of_the_path": ["Mn -3.17 0.00 0.00", "S -3.17 3.88 1.66", "S -3.17 3.88 -1.66", "W 0.03 1.85 0.00", "S 1.59 0.90 1.56", "S 1.59 0.90 -1.56", "W -1.59 4.67 0.00", "S -0.01 3.68 1.56", "S -0.01 3.68 -1.56", "W -3.17 -3.70 0.00", "S -1.57 -4.58 1.56", "S -1.57 -4.58 -1.56", "W 0.08 -3.70 0.00", "W -1.23 -1.12 0.00", "S 0.19 -1.94 1.66", "S 0.19 -1.94 -1.66", "W 1.66 -0.96 0.00", "W -5.12 -1.12 0.00", "S -3.17 -1.84 1.51", "S -3.17 -1.84 -1.51", "S -4.76 0.92 1.51", "S -4.76 0.92 -1.51", "W -3.17 2.25 0.00", "S -1.58 0.92 1.51", "S -1.58 0.92 -1.51"]}, "run_times": ["relaxation with r²SCAN+rVV10 in our DFT code (3 atoms): 5 s on 8 vCPUs (AMD EPYC).", "starting structures, relaxed by the learned potential PET-MAD-S 1.6 (81 atoms): 47 s on 4 vCPUs (AMD EPYC).", "r²SCAN+rVV10 relaxations in our DFT code, with searches for lower electronic states, 13 runs (81 to 82 atoms): 54 to 887 s each on 16 vCPUs (AMD EPYC, Intel Xeon).", "a search for resting places and paths, by the learned potential PET-MAD-S 1.6 (82 atoms): 2,581 s on 8 vCPUs (AMD EPYC).", "r²SCAN+rVV10 climbing elastic band in our DFT code, with a search for lower electronic states at its top, 2 runs (82 atoms): 1,127 to 2,674 s each on 16 vCPUs (AMD EPYC, Intel Xeon).", "single points in our DFT code, with searches for lower electronic states, by r²SCAN+rVV10, rev-vdW-DF2, RPBE, 5 runs (1 to 82 atoms): 38 to 839 s each on 16 vCPUs (AMD EPYC, AMD EPYC 9755).", "HSE06+rVV10 single point in our DFT code, started from r²SCAN+rVV10's, with searches for lower electronic states, 4 runs (1 to 82 atoms): 14 to 36 s each on one H200.", "single points in our DFT code, with searches for lower electronic states, by r²SCAN+rVV10 (81 atoms): 344 s on 16 vCPUs (AMD EPYC).", "r²SCAN+rVV10 relaxation of the solid metal in our DFT code (2 atoms): 13 s on 8 vCPUs (AMD EPYC)."]}